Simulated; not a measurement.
{"formula": "Rb2AgEuF6", "space_group": "P-1", "property": "magnetic ground state among collinear orders", "method": {"name": "r²SCAN", "program": "dft", "known_error": "On compounds whose moments are Eu's in our tests, it told rightly whether a magnet has a net moment or is an antiferromagnet in 40 of 65, gave a net moment to 25 of the 51 antiferromagnets, and gave moments to all 6 that have no magnetic order. Its competing phases and elements may have used any of our builds. Put on one zero, their energies agreed within 0.13 meV per atom in nine of ten, but about one magnetic run in fifty ended in another state."}, "notes": ["The moments are spins alone, and a site's is that within a sphere whose radius is about 0.4 of its atom's shortest bond.", "r²SCAN puts Eu's filled 4f levels too high, which narrows the gap of a compound of divalent Eu or closes it, and its volume can be 5% too small. It also binds trivalent Eu too weakly, by about 0.6 eV for each Eu atom beyond its usual error, in our test against measurement.", "Beside the open 4f shell of trivalent Ce, Eu or Yb, the gap in r²SCAN usually opens at the 4f levels, and was 4 to 8 times too narrow in our tests on five oxides."], "caution": "Some of these results are doubtful; see the notes after them.", "values": {"magnetic_order": "ferromagnetic", "kind_of_order_is_decided_in_this_method": false, "net_moment_μB_per_formula_unit": 6.0, "magnetisation_T": 0.37, "site_moments_μB": {"Ag": -0.06, "Eu": 5.95}, "list_of_orders_from_another_structure_or_filling": [{"order": "spins opposed in all of the Eu–Eu pairs at 6.29 Å and half at 6.49 Å", "energy_meV_per_magnetic_atom": -125}, {"order": "spins opposed in half of the Eu–Eu pairs at 6.29 Å and half at 6.49 Å", "energy_meV_per_magnetic_atom": -123}, {"order": "parallel spins", "energy_meV_per_magnetic_atom": 0}, {"order": "spins opposed in none of the Eu–Eu pairs at 6.29 Å and all at 6.49 Å", "energy_meV_per_magnetic_atom": 0.9}]}, "structure": {"cell": {"a": 6.357, "b": 6.366, "c": 6.378, "alpha": 61.39, "beta": 61, "gamma": 62.03}, "sites": [["Rb", "2i", 0.2553, 0.2381, 0.2421], ["Ag", "1a", 0, 0, 0], ["Eu", "1h", 0.5, 0.5, 0.5], ["F", "2i", 0.1795, 0.3417, 0.7663], ["F", "2i", 0.3047, 0.8004, 0.6788], ["F", "2i", 0.3057, 0.7653, 0.2141]], "relaxed_in": "r²SCAN", "starting_structure": "a calculated one, made by putting other elements into a structure from the Materials Project or the Crystallography Open Database and relaxing it with the learned potential PET-OMat"}, "ground_state": {"method": "r²SCAN", "program": "dft", "energy_above_hull_meV_per_atom": 52}, "notes_on_the_results": {"notes": ["By their coarse meshes of k-points, the list's energies can be several meV off.", "The crystal's relaxation began in space group I4/m with 10 atoms in the primitive cell, and didn't keep that symmetry.", "Its Eu has a moment of about 6 μB, which marks it as trivalent, or nearly so. The real trivalent ion has no moment in its ground state, since its orbital moment, which is left out here, cancels its spin. r²SCAN also puts its one empty majority-spin 4f level at or just above the Fermi level, which closes any real gap or makes it far too narrow.", "The magnetic order is undecided, since the lowest states are too close to rank with confidence. One of them has opposed spins and no net moment, and the values are for another.", "This is the lowest state found from six collinear starts. The list's distances and energies, per Eu, are from rougher runs with fewer k-points, on the structure to which parallel spins first relaxed. With the two compared states relaxed and with the full k-points, the best other state (spins opposed in half of the pairs at 6.29 Å and half at 6.49 Å) lies 0.5 meV per Eu higher. The gap depends on the order: in r²SCAN and on the same k-points, another state, with opposed spins and no net moment, has a gap that is 0.12 eV wider.", "Parallel spins gain 159 meV per Eu on leaving the crystal's symmetry, under which the electrons share a degenerate level's orbitals equally. That comes from filling some of those orbitals rather than others, together with the distortion, and mostly from the filling if the atoms hardly move.", "Spin–orbit coupling, which the search of orders leaves out, splits an f shell's levels by itself, so the real crystal may gain nothing by distorting.", "The list is from before parallel spins gained 159 meV per Eu, so its differences hold much of that gain, and aren't couplings of the spins."]}}